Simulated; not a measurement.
{"formula": "SrTeSe2", "space_group": "Pmn2_1", "property": "electric field gradients and quadrupole couplings", "method": {"name": "r²SCAN+rVV10", "program": "dft", "known_error": "In our tests on 74 crystals, 83 quadrupole couplings of various elements lay typically 10% from the measured ones, and within 25% four times in five, though small ones can be far off."}, "notes": ["The gradients are for atoms at rest. Vzz is the tensor's principal value of largest size. A coupling is the size of eQVzz/h, for the isotope's tabulated quadrupole moment Q (Stone, IAEA, INDC(NDS)-0833, 2021).", "Spin–orbit coupling is left out, which can move the gradients at and beside Te. In our tests it moved some heavy elements' by next to nothing, and Bi's in Bi₂Se₃ by over half.", "The remaining notes are on the crystal's structure and ground state.", "Without spin–orbit coupling, a narrow gap in r²SCAN+rVV10 of a compound of Sb, Te, Hg or Tl can be too wide as well as too narrow."], "structure": {"cell": {"a": 7.893, "b": 4.602, "c": 6.924}, "sites": [["Sr", "2a", 0, 0.2269, 0], ["Te", "2a", 0, 0.5835, 0.4159], ["Se", "4b", 0.2365, 0.7428, 0.1664]], "relaxed_in": "r²SCAN+rVV10", "starting_structure": "a calculated one from the Alexandria database"}, "values": {"sites": {"Sr": {"Vzz_1e21_V_per_m2": 2.36, "asymmetry": 0.56, "Vzz_axis": "at 79° to its shortest bond (to Se)", "isotope": "87Sr", "quadrupole_coupling_size_MHz": 17.4, "highest_NQR_line_MHz": 2.82}, "Te": {"Vzz_1e21_V_per_m2": -98.9, "asymmetry": 0.15}, "Se": {"Vzz_1e21_V_per_m2": 40.3, "asymmetry": 0.12}}}, "ground_state": {"method": "r²SCAN+rVV10", "program": "dft", "energy_above_hull_meV_per_atom": 71, "magnetic_order": "none"}, "run_times": {"this_property": ["r²SCAN+rVV10 single point with electric field gradients (8 atoms, 144 k-points): 22 s on 4 vCPUs (AMD EPYC)."]}}